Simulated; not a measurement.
{"formula": "Sc6IrTe2", "space_group": "P-62m", "property": "electron–phonon coupling and superconductivity", "method": {"name": "An attempt at harmonic phonons and their coupling to the electrons by linear response in r²SCAN, without spin–orbit coupling", "program": "dft", "known_error": "In our tests, several metals that have been made had an imaginary phonon in PBEsol, and of the 48 that didn't, three had one in r²SCAN."}, "notes": ["The run wasn't on the structure given, but on the one to which it relaxes again in r²SCAN without moments."], "caution": "The crystal's structure or ground state is in some doubt; see the notes after the results.", "values": {"electron_phonon_coupling_lambda": null, "superconducting_temperature_K": null}, "structure": {"cell": {"a": 7.748, "c": 3.832}, "sites": [["Sc", "3f", 0.3873, 0, 0], ["Sc", "3g", 0.7597, 0, 0.5], ["Ir", "1a", 0, 0, 0], ["Te", "2d", "1/3", "2/3", 0.5]], "relaxed_in": "r²SCAN", "starting_structure": "a calculated one from the Materials Cloud three-dimensional crystals database, as copied in the data set Massive Atomic Diversity"}, "ground_state": {"method": "r²SCAN", "program": "dft", "energy_above_hull_meV_per_atom": 8, "magnetic_order": "ferromagnetic", "kind_of_order_is_decided_in_this_method": false}, "notes_on_the_results": {"notes": ["No value is given. The ground state has moments, which a run in PBEsol didn't keep, and this calculation is of the crystal without them.", "In r²SCAN it has an imaginary harmonic phonon, of 6.5i meV at q = (0.5, 0, 0) in the reciprocal axes of the cell that is given. The crystal may distort, or be held by its atoms' own motion, or the functional may be wrong. In that phonon, Sc has 51% of the atoms' mean square displacement and Ir 44%. That displacement is 100% in the plane of a and b. Of the mean square motion between Sc and its nearest neighbours (Ir, Sc and Te), 30% is along the bonds and the rest across them.", "The remaining notes are on the crystal's structure and ground state.", "The magnetic order is undecided, since the lowest states are too close to rank with confidence. DFT often gives a metal weak moments that the real one lacks, so this one's may not be real."]}, "run_times": {"this_property": ["r²SCAN single point, 2 runs (9 atoms): 12 s (54 k-points) and 24 s (637 k-points) on 4 vCPUs (AMD EPYC).", "r²SCAN relaxation (9 atoms, 250 k-points, 4 steps): 23 s on 4 vCPUs (AMD EPYC).", "r²SCAN DFPT electron–phonon coupling with its ground state, Boltzmann resistivity and Eliashberg equations, stopped early after an imaginary phonon (9 atoms, 324 k-points, 12-point q-mesh): 3.6 min on 60 vCPUs (Intel Xeon).", "Together these used 3.7 vCPU-hours."]}}